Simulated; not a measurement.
{"formula": "Fr2RbCeCl6", "space_group": "Fm-3m", "property": "electric field gradients and quadrupole couplings", "method": {"name": "r²SCAN+U (U = 1 eV on Ce)", "program": "dft", "known_error": "In our tests on 74 crystals, none a known magnet or with a U, 83 quadrupole couplings lay typically 10% from the measured ones, but small ones can be far off, and in four salts with nearly degenerate d orbitals Fe's Mössbauer splittings were mostly 1.6 to 3 times too large."}, "notes": ["The gradients are for atoms at rest. Vzz is the tensor's principal value of largest size. A coupling is the size of eQVzz/h, for the isotope's tabulated quadrupole moment Q (Stone, IAEA, INDC(NDS)-0833, 2021).", "Spin–orbit coupling is left out, which can move the gradients at and beside Ce. In our tests it moved some heavy elements' by next to nothing, and Bi's in Bi₂Se₃ by over half.", "The gradients are those of the magnetic state, whose order, uneven filling of the orbitals or slight distortion can give a site a gradient or an asymmetry that the structure's symmetry forbids. Where it makes a site's atoms differ, the largest is given. An NQR line leaves out the hyperfine field of that order, which would split it.", "The remaining notes are on the crystal's structure and ground state.", "Nearly all the compounds of Fr from which the hull is built are copies of like elements' compounds, so a missing competing phase is likelier than usual.", "In our tests on UO₂, CeO₂ and CeF₃, the gap in r²SCAN+U was about 1 to 3 eV too narrow (against the measured gaps in Chen and Kaltsoyannis, J. Phys. Chem. C 126, 11426, 2022; Lukens et al., Chemical Science, 2023; and Itoh et al., Journal of Luminescence, 2009).", "r²SCAN+U can choose the wrong magnetic order, or give one to a crystal that really has none."], "caution": "The crystal's structure or ground state is in some doubt; see the notes after the results.", "structure": {"cell": {"a": 11.696}, "sites": [["Fr", "8c", 0.25, 0.25, 0.25], ["Rb", "4a", 0, 0, 0], ["Ce", "4b", 0.5, 0.5, 0.5], ["Cl", "24e", 0.2653, 0, 0]], "relaxed_in": "r²SCAN+U (U = 1 eV on Ce)", "starting_structure": "a guess, made by putting other elements into another crystal's structure, with its cell estimated from like compounds, by learned potentials and a fit to DFT's volumes"}, "values": {"sites": {"Fr": {"Vzz_1e21_V_per_m2": 0.0}, "Rb": {"Vzz_1e21_V_per_m2": 0.0}, "Ce": {"Vzz_1e21_V_per_m2": 0.0}, "Cl": {"Vzz_1e21_V_per_m2": 0.97, "asymmetry": 0.0, "Vzz_axis": "along ⟨100⟩ (towards a neighbouring Ce)", "isotope": "35Cl", "quadrupole_coupling_size_MHz": 1.93, "highest_NQR_line_MHz": 0.963}}}, "ground_state": {"method": "r²SCAN+U", "program": "dft", "energy_above_hull_meV_per_atom": 27, "magnetic_order": "ferromagnetic", "kind_of_order_is_decided_in_this_method": false}, "notes_on_the_results": {"notes": ["Among the atoms of Cl, Vzz lies along 3 different directions.", "By Löwdin's projections, Cl's p orbital along the axis of Vzz holds 1.82 electrons, and the two across it 1.91 each on average. These counts move charge from anions to cations, so they compare only between sites with like neighbours, and to about 0.03 electron. In our tests an imbalance of under 0.2 electron followed the gradient poorly.", "The remaining notes are on the crystal's structure and ground state.", "The magnetic order is undecided, since the lowest states are too close to rank with confidence. The spins lie 8.3 Å or more apart and hardly couple, so they would be paramagnetic at all but the lowest temperatures.", "The electrons with a U may settle in several states, and this is the lowest that a search found in this cell."]}, "run_times": {"this_property": ["r²SCAN+U single point with electric field gradients (10 atoms, 128 k-points, spin-polarised): 39 s on 4 vCPUs (Intel Xeon).", "r²SCAN+U single point (10 atoms, 128 k-points, spin-polarised): 29 s on 4 vCPUs (Intel Xeon).", "Together these used 4.5 vCPU-minutes."]}}